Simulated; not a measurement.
{"material": "amorphous Si₀.₇Mg₀.₃O₁.₇ on monolayer MoS₂", "family": "amorphous insulators on monolayer channels", "design": {"channel": "MoS2", "host": "Si", "guest": "Mg", "share": 0.3, "nitrogen": 0}, "what": "one periodic stack of amorphous Si₀.₇Mg₀.₃O₁.₇ and monolayer MoS₂, with two interfaces", "formula": "Mg15Mo12H8O89S24Si35", "method": "A stack is periodic, with one perfect trigonal prismatic sheet of 12 formula units between the two faces of a film of the insulator. The film was melted and quenched alone by the learned potential PET-MAD, with every mass set to 25 u, and four hydrogens on each face, which extra anions balance (two H₂O in an oxide). Restraints kept it within 21 Å, the anions apart, and each hydrogen on an anion near its face. That potential, with D3's dispersion, laid the sheet on the film and set the stack's height. Then r²SCAN+rVV10 relaxed its atoms for up to about eight steps at Γ, and r²SCAN at one other k-point lined up the sheet and the film's middle by the potentials at their atoms. The insulator's edges are medians over 6 cells of the glass alone, which PET-MAD quenched and r²SCAN relaxed. They are from PBE0 with 1/ε∞ of exact exchange, in one snapshot of PET-MAD's zero-point and 300 K vibrations. The sheet is cut from the 2H crystal, as r²SCAN+rVV10 relaxes that. Its edges are the free sheet's in HSE06, each moved as spin–orbit coupling moves r²SCAN's. The code is our DFT code, but for the crystal, the spin–orbit shifts and the glass's ε∞, which are VASP's.", "check_against_measurements": {"summary": "This method failed its check, against 20 barriers for holes by photoemission on MoS₂ and WS₂ of one or more layers. A change of insulator was 1.31 eV off (root mean square), where 0.5 was allowed and predicting no change gives 1.28. The values were 1.0 eV off, and the worst, one each of TiO₂ and ZnO, 2.5 eV. Three changes of channel on silica were 0.95 eV off, against 0.57. Six conduction edges by internal photoemission were from 0.4 eV too low to 1.4 eV too high. These figures are from before hydrogen was tethered to the anions in the melt. The channel's gap, which the barrier for electrons subtracts, is unchecked, as are the density, the permittivity and the bonds.", "properties": {}}, "caveats": ["The barriers rest on the dipoles of the film's faces, which the potential and the assumed amount of hydrogen set, and the standard errors leave that out. The potential feels no long-range field, and nothing keeps a film unpolarised. So a stack's barriers are for the film's middle, between faces whose own can differ by 2 eV. An insulator that is grown on a sheet may meet it quite differently, and its screening of the sheet's gap isn't included.", "A stack has a gap if r²SCAN gives it over 0.3 eV at its one k-point. The others are averaged in, and the mean is unsound if they are the majority.", "By our own rule, a cell is partly crystallised if its cations' strongest Bragg peak is over half a perfect crystal's. Glassy ones have 0.15 to 0.4 of it, and some lie between.", "The hybrid's gaps of these glasses can miss those of real films by about 2 eV either way. Silica's is 9.9 eV against a measured 8.9 (Afanas'ev and Stesmans, 2000).", "The quick quench leaves defects in some films, such as molecules of water, or silicon with under four anions."], "against_photoemission": "This very pair wasn't compared. In the check's SiO₂ on monolayer MoS₂, the insulator's conduction edge over the channel's valence edge is 1.41 eV above one group's measured value. In the check's SiO₂ on multilayer MoS₂, the insulator's conduction edge over the channel's valence edge is 0.97 eV above one group's measured value. This design may miss by another amount.", "this_stack": {"electron_barrier_ev": 2.15, "hole_barrier_ev": 4.205, "r2scan_gap_at_one_k_point_ev": 2.027}, "mean_of_all_stacks": {"electron_barrier_ev": 2.945, "hole_barrier_ev": 3.411, "percent_with_a_gap": 100.0}, "partly_crystallised": false, "strongest_bragg_peak_of_the_cations": 0.165, "closest_pair_across_without_hydrogen": {"atoms": "S–O", "angstrom": 2.85}, "hydrogens_on_no_anion": 0, "oxygens_with_two_or_more_hydrogens": 0, "silicons_with_under_four_anions": 0, "quench_ps": 14.4, "structure_from_learned_potential": {"lattice_angstrom": [[11.0, 0.0, 0.0], [-5.5, 9.526, 0.0], [0.0, 0.0, 27.892]], "sites_fractional": [["Mo", 0.169, 0.6672, 0.0536], ["S", 0.8366, 0.3351, 0.9976], ["S", 0.8352, 0.3324, 0.109], ["Mo", 0.3367, 0.0002, 0.0527], ["S", 0.0006, 0.667, 0.9986], ["S", 0.0023, 0.6675, 0.1097], ["Mo", 0.1683, 0.167, 0.0523], ["S", 0.8354, 0.8338, 0.9974], ["S", 0.835, 0.8348, 0.1091], ["Mo", 0.3365, 0.5017, 0.0526], ["S", 0.0015, 0.1668, 0.997], ["S", 0.0026, 0.1667, 0.1087], ["Mo", 0.5028, 0.8339, 0.0532], ["S", 0.1688, 0.5003, 0.9979], ["S", 0.1697, 0.5001, 0.1089], ["Mo", 0.5025, 0.3334, 0.0523], ["S", 0.1685, 0.9991, 0.9972], ["S", 0.1694, 0.001, 0.1082], ["Mo", 0.6687, 0.6681, 0.0534], ["S", 0.3357, 0.334, 0.9965], ["S", 0.3357, 0.3352, 0.107], ["Mo", 0.8353, 0.0003, 0.053], ["S", 0.5033, 0.6683, 0.9973], ["S", 0.5019, 0.6676, 0.1089], ["Mo", 0.6695, 0.1665, 0.0525], ["S", 0.3357, 0.833, 0.9975], ["S", 0.3367, 0.8348, 0.109], ["Mo", 0.8354, 0.5004, 0.0539], ["S", 0.5025, 0.1663, 0.9966], ["S", 0.5044, 0.1674, 0.1078], ["Mo", 0.0008, 0.8331, 0.0535], ["S", 0.6704, 0.5018, 0.9976], ["S", 0.6669, 0.5, 0.1091], ["Mo", 0.0023, 0.3331, 0.0533], ["S", 0.6689, 0.9996, 0.997], ["S", 0.6693, 0.0011, 0.1087], ["O", 0.7132, 0.8433, 0.2216], ["O", 0.8315, 0.8372, 0.3909], ["Si", 0.6328, 0.0234, 0.7987], ["O", 0.2745, 0.9003, 0.8692], ["Mg", 0.597, 0.2308, 0.5127], ["O", 0.5842, 0.9883, 0.7431], ["Mg", 0.8518, 0.6159, 0.8036], ["Mg", 0.6561, 0.6521, 0.239], ["O", 0.6468, 0.4532, 0.3722], ["O", 0.6601, 0.6646, 0.3203], ["O", 0.6141, 0.9954, 0.4359], ["O", 0.0738, 0.2277, 0.5305], ["Si", 0.2919, 0.9077, 0.6361], ["O", 0.2938, 0.2379, 0.5644], ["Si", 0.5312, 0.2155, 0.6341], ["O", 0.7761, 0.7385, 0.8254], ["O", 0.9554, 0.3562, 0.639], ["Si", 0.9685, 0.7824, 0.2556], ["Si", 0.8499, 0.2873, 0.4735], ["Si", 0.841, 0.325, 0.7781], ["O", 0.806, 0.1308, 0.3626], ["O", 0.2408, 0.9775, 0.5797], ["O", 0.8303, 0.8479, 0.5901], ["O", 0.0837, 0.0656, 0.8666], ["O", 0.7541, 0.4028, 0.7982], ["O", 0.1611, 0.6888, 0.3295], ["O", 0.9173, 0.131, 0.2406], ["Si", 0.5037, 0.3598, 0.7162], ["Si", 0.149, 0.7408, 0.8633], ["Si", 0.0304, 0.5753, 0.5187], ["Si", 0.2987, 0.2783, 0.3333], ["O", 0.9719, 0.2552, 0.4532], ["O", 0.3154, 0.8352, 0.6905], ["O", 0.4221, 0.7363, 0.4616], ["Si", 0.5684, 0.5366, 0.3627], ["O", 0.806, 0.6723, 0.4583], ["Si", 0.723, 0.7452, 0.4345], ["O", 0.2055, 0.58, 0.4051], ["O", 0.5155, 0.0479, 0.8248], ["O", 0.1893, 0.3825, 0.6056], ["Si", 0.5266, 0.867, 0.5857], ["Si", 0.8622, 0.8754, 0.7228], ["O", 0.3142, 0.9563, 0.309], ["O", 0.6873, 0.2434, 0.6405], ["O", 0.5777, 0.6327, 0.4093], ["O", 0.9863, 0.9301, 0.2361], ["O", 0.489, 0.4584, 0.2142], ["Si", 0.7691, 0.5792, 0.5086], ["O", 0.1992, 0.6675, 0.8227], ["Si", 0.6789, 0.7056, 0.588], ["O", 0.3561, 0.1589, 0.8452], ["Si", 0.2395, 0.7987, 0.2852], ["Si", 0.0825, 0.547, 0.3658], ["O", 0.6888, 0.4225, 0.4881], ["Si", 0.5684, 0.8741, 0.4764], ["Mg", 0.8449, 0.0214, 0.621], ["O", 0.1353, 0.8659, 0.6554], ["O", 0.943, 0.4566, 0.4782], ["O", 0.6616, 0.6111, 0.6344], ["O", 0.4983, 0.6362, 0.8051], ["O", 0.2464, 0.9464, 0.3997], ["Si", 0.104, 0.4641, 0.6144], ["Si", 0.1086, 0.5847, 0.7767], ["Mg", 0.9375, 0.2087, 0.3033], ["O", 0.4152, 0.0653, 0.6566], ["O", 0.1963, 0.5974, 0.6469], ["O", 0.7042, 0.8013, 0.7464], ["O", 0.5312, 0.0901, 0.3676], ["O", 0.5039, 0.3323, 0.6566], ["O", 0.6576, 0.5137, 0.7217], ["O", 0.6441, 0.9645, 0.6242], ["O", 0.4525, 0.6942, 0.6927], ["O", 0.8729, 0.7531, 0.6906], ["Mg", 0.1146, 0.8471, 0.7307], ["O", 0.5298, 0.2445, 0.7417], ["Si", 0.7546, 0.5945, 0.676], ["O", 0.1172, 0.785, 0.2497], ["O", 0.0031, 0.4229, 0.793], ["Si", 0.676, 0.1141, 0.3937], ["O", 0.8294, 0.6499, 0.2386], ["Mg", 0.6258, 0.8866, 0.6956], ["O", 0.1329, 0.2198, 0.3365], ["O", 0.35, 0.2677, 0.2803], ["O", 0.8366, 0.5132, 0.6576], ["O", 0.7808, 0.173, 0.801], ["O", 0.349, 0.1823, 0.3659], ["Mg", 0.4428, 0.0423, 0.7301], ["Mg", 0.7792, 0.4666, 0.418], ["O", 0.6936, 0.8345, 0.4734], ["O", 0.2055, 0.3191, 0.214], ["O", 0.7464, 0.2647, 0.4258], ["O", 0.9908, 0.9197, 0.759], ["O", 0.8308, 0.3213, 0.7204], ["O", 0.1278, 0.65, 0.912], ["O", 0.6649, 0.9095, 0.8238], ["Mg", 0.0288, 0.2396, 0.3885], ["O", 0.0059, 0.7363, 0.8484], ["O", 0.5533, 0.9246, 0.5293], ["O", 0.1747, 0.6793, 0.4904], ["O", 0.0173, 0.6497, 0.7551], ["O", 0.8287, 0.9408, 0.3048], ["O", 0.3588, 0.1889, 0.1943], ["Si", 0.2599, 0.6178, 0.4597], ["Si", 0.3659, 0.0403, 0.3594], ["Mg", 0.3997, 0.5524, 0.749], ["O", 0.9507, 0.7921, 0.3183], ["O", 0.2276, 0.4673, 0.483], ["Si", 0.1266, 0.2983, 0.4793], ["O", 0.3508, 0.7633, 0.2611], ["O", 0.9693, 0.584, 0.3893], ["Mg", 0.278, 0.1222, 0.4379], ["Si", 0.3401, 0.3029, 0.2252], ["O", 0.1771, 0.2244, 0.441], ["Si", 0.8126, 0.8084, 0.3334], ["Mg", 0.0327, 0.9119, 0.6095], ["O", 0.0488, 0.0998, 0.6108], ["O", 0.5419, 0.7257, 0.582], ["Si", 0.3027, 0.682, 0.6903], ["Mg", 0.9739, 0.8974, 0.8328], ["O", 0.9255, 0.6343, 0.5325], ["O", 0.025, 0.3932, 0.3445], ["Si", 0.3541, 0.0191, 0.8275], ["O", 0.3767, 0.38, 0.7294], ["Si", 0.6526, 0.7618, 0.8042], ["O", 0.2822, 0.9598, 0.7746], ["O", 0.8456, 0.9807, 0.6874], ["O", 0.2248, 0.5865, 0.7387], ["O", 0.5021, 0.1959, 0.5758], ["Mg", 0.0695, 0.7843, 0.3728], ["Si", 0.1523, 0.2357, 0.5812], ["O", 0.3808, 0.1289, 0.4963], ["Si", 0.8555, 0.9647, 0.2443], ["O", 0.4023, 0.4422, 0.3494], ["O", 0.7581, 0.2065, 0.5174], ["O", 0.3734, 0.8463, 0.601], ["O", 0.0672, 0.5147, 0.5647], ["Si", 0.3404, 0.1234, 0.5526], ["Si", 0.8286, 0.3633, 0.666], ["O", 0.6715, 0.6103, 0.5421], ["H", 0.2753, 0.1081, 0.1822], ["H", 0.5259, 0.4527, 0.1829], ["H", 0.1083, 0.2442, 0.2199], ["H", 0.4215, 0.8286, 0.2394], ["H", 0.2598, 0.1387, 0.8542], ["H", 0.6568, 0.348, 0.7842], ["H", 0.1915, 0.6143, 0.9144], ["H", 0.0644, 0.141, 0.8635]]}, "structure_after_r2scan": {"lattice_angstrom": [[11.0, 0.0, 0.0], [-5.5, 9.526, 0.0], [0.0, 0.0, 27.892]], "sites_fractional": [["Mo", 0.1721, 0.6804, 0.0512], ["S", 0.8405, 0.3483, 0.9949], ["S", 0.839, 0.3457, 0.1069], ["Mo", 0.3398, 0.0136, 0.0504], ["S", 0.0045, 0.6803, 0.9958], ["S", 0.0057, 0.6803, 0.1075], ["Mo", 0.1721, 0.1799, 0.0502], ["S", 0.8392, 0.8465, 0.9946], ["S", 0.8387, 0.8469, 0.107], ["Mo", 0.3398, 0.5142, 0.0507], ["S", 0.0054, 0.1801, 0.9945], ["S", 0.0061, 0.1794, 0.1067], ["Mo", 0.506, 0.8471, 0.0509], ["S", 0.1727, 0.5132, 0.9957], ["S", 0.173, 0.5136, 0.107], ["Mo", 0.5061, 0.3463, 0.05], ["S", 0.1717, 0.0123, 0.9944], ["S", 0.1725, 0.0134, 0.106], ["Mo", 0.6726, 0.6807, 0.0509], ["S", 0.3391, 0.3471, 0.9941], ["S", 0.3395, 0.3471, 0.1054], ["Mo", 0.8392, 0.0133, 0.0507], ["S", 0.5063, 0.6809, 0.9947], ["S", 0.506, 0.6805, 0.107], ["Mo", 0.6731, 0.1802, 0.0503], ["S", 0.3386, 0.8459, 0.9949], ["S", 0.3395, 0.8478, 0.1069], ["Mo", 0.8393, 0.5136, 0.0515], ["S", 0.5062, 0.1797, 0.994], ["S", 0.5075, 0.1803, 0.1059], ["Mo", 0.0048, 0.8463, 0.0511], ["S", 0.6739, 0.5143, 0.9949], ["S", 0.6709, 0.513, 0.1069], ["Mo", 0.006, 0.3464, 0.0511], ["S", 0.6724, 0.0128, 0.9945], ["S", 0.6729, 0.0141, 0.1067], ["O", 0.7047, 0.8349, 0.2226], ["O", 0.8284, 0.8304, 0.3924], ["Si", 0.6341, 0.022, 0.7993], ["O", 0.2748, 0.9008, 0.87], ["Mg", 0.5991, 0.2244, 0.5136], ["O", 0.586, 0.9857, 0.7438], ["Mg", 0.8526, 0.6155, 0.8047], ["Mg", 0.651, 0.6426, 0.2349], ["O", 0.6401, 0.4425, 0.3762], ["O", 0.6549, 0.6532, 0.3237], ["O", 0.6152, 0.9925, 0.4366], ["O", 0.077, 0.2288, 0.5304], ["Si", 0.2935, 0.9055, 0.6369], ["O", 0.2951, 0.2346, 0.5645], ["Si", 0.5333, 0.213, 0.635], ["O", 0.7754, 0.736, 0.8269], ["O", 0.9572, 0.3555, 0.6397], ["Si", 0.9633, 0.7789, 0.2568], ["Si", 0.8528, 0.2833, 0.474], ["Si", 0.8425, 0.3251, 0.7792], ["O", 0.8053, 0.1286, 0.3626], ["O", 0.2422, 0.975, 0.5809], ["O", 0.8298, 0.845, 0.5911], ["O", 0.0867, 0.0617, 0.8693], ["O", 0.7556, 0.4023, 0.7998], ["O", 0.1575, 0.6858, 0.3292], ["O", 0.9043, 0.1223, 0.2423], ["Si", 0.5052, 0.3564, 0.7166], ["Si", 0.1508, 0.7409, 0.8634], ["Si", 0.0323, 0.5713, 0.5192], ["Si", 0.2979, 0.2767, 0.3333], ["O", 0.9737, 0.251, 0.4528], ["O", 0.3179, 0.8329, 0.6909], ["O", 0.4237, 0.7348, 0.4621], ["Si", 0.5644, 0.5285, 0.3661], ["O", 0.8067, 0.669, 0.4605], ["Si", 0.722, 0.74, 0.4365], ["O", 0.2083, 0.5842, 0.4048], ["O", 0.5159, 0.0447, 0.8257], ["O", 0.1916, 0.38, 0.6063], ["Si", 0.5269, 0.8641, 0.5863], ["Si", 0.8625, 0.8722, 0.724], ["O", 0.3158, 0.9516, 0.3087], ["O", 0.6896, 0.2411, 0.6416], ["O", 0.5757, 0.6255, 0.4127], ["O", 0.9779, 0.9257, 0.2383], ["O", 0.4756, 0.4575, 0.2111], ["Si", 0.7698, 0.5746, 0.5104], ["O", 0.2027, 0.6704, 0.8223], ["Si", 0.6786, 0.7026, 0.5892], ["O", 0.3582, 0.1597, 0.8441], ["Si", 0.2357, 0.7943, 0.2846], ["Si", 0.0824, 0.5463, 0.3663], ["O", 0.691, 0.4179, 0.4899], ["Si", 0.5696, 0.872, 0.4773], ["Mg", 0.8454, 0.0198, 0.6218], ["O", 0.1378, 0.866, 0.6569], ["O", 0.9458, 0.4525, 0.4785], ["O", 0.6607, 0.6104, 0.6365], ["O", 0.4973, 0.6354, 0.806], ["O", 0.2467, 0.943, 0.3995], ["Si", 0.1061, 0.4616, 0.615], ["Si", 0.1094, 0.5837, 0.7772], ["Mg", 0.9364, 0.2175, 0.3019], ["O", 0.4176, 0.0626, 0.6572], ["O", 0.1981, 0.5964, 0.6469], ["O", 0.7041, 0.7971, 0.7473], ["O", 0.5307, 0.0881, 0.3688], ["O", 0.5061, 0.3305, 0.6568], ["O", 0.6594, 0.5101, 0.7227], ["O", 0.644, 0.9607, 0.625], ["O", 0.4528, 0.6902, 0.6932], ["O", 0.8746, 0.7506, 0.6918], ["Mg", 0.1151, 0.8462, 0.7322], ["O", 0.5309, 0.24, 0.7415], ["Si", 0.7554, 0.5925, 0.6771], ["O", 0.1128, 0.7842, 0.2504], ["O", 0.0041, 0.423, 0.7948], ["Si", 0.6757, 0.1112, 0.3943], ["O", 0.8251, 0.6445, 0.2401], ["Mg", 0.626, 0.8822, 0.6964], ["O", 0.1317, 0.2162, 0.3359], ["O", 0.3559, 0.2806, 0.2801], ["O", 0.8371, 0.5119, 0.6575], ["O", 0.7816, 0.1723, 0.8015], ["O", 0.3472, 0.177, 0.364], ["Mg", 0.4434, 0.0377, 0.7307], ["Mg", 0.7803, 0.4629, 0.4196], ["O", 0.6947, 0.8322, 0.475], ["O", 0.1939, 0.3134, 0.2154], ["O", 0.7479, 0.261, 0.4268], ["O", 0.9898, 0.9161, 0.7607], ["O", 0.8347, 0.3236, 0.7214], ["O", 0.1285, 0.6461, 0.911], ["O", 0.6677, 0.9091, 0.8244], ["Mg", 0.0215, 0.2278, 0.3875], ["O", 0.0078, 0.7362, 0.8484], ["O", 0.554, 0.9235, 0.53], ["O", 0.1759, 0.6766, 0.4908], ["O", 0.0173, 0.6472, 0.7553], ["O", 0.8163, 0.9282, 0.3064], ["O", 0.3433, 0.1793, 0.1963], ["Si", 0.2614, 0.6164, 0.4596], ["Si", 0.3654, 0.0363, 0.3588], ["Mg", 0.3999, 0.5485, 0.75], ["O", 0.9457, 0.7859, 0.3194], ["O", 0.2296, 0.4646, 0.4813], ["Si", 0.1291, 0.2953, 0.4786], ["O", 0.3412, 0.753, 0.2597], ["O", 0.9687, 0.5818, 0.3903], ["Mg", 0.2821, 0.1193, 0.4382], ["Si", 0.3315, 0.3004, 0.2246], ["O", 0.1781, 0.2179, 0.4412], ["Si", 0.8054, 0.7984, 0.3348], ["Mg", 0.0317, 0.9097, 0.6117], ["O", 0.0488, 0.0975, 0.6103], ["O", 0.542, 0.723, 0.582], ["Si", 0.3033, 0.6789, 0.6909], ["Mg", 0.9742, 0.8968, 0.8346], ["O", 0.9274, 0.6299, 0.5335], ["O", 0.0249, 0.392, 0.3453], ["Si", 0.355, 0.018, 0.8279], ["O", 0.3786, 0.3771, 0.7298], ["Si", 0.6525, 0.7596, 0.8053], ["O", 0.2833, 0.9572, 0.7752], ["O", 0.8461, 0.9762, 0.688], ["O", 0.2236, 0.583, 0.7389], ["O", 0.5038, 0.1927, 0.5766], ["Mg", 0.0672, 0.7822, 0.3735], ["Si", 0.1539, 0.2338, 0.5811], ["O", 0.3834, 0.1247, 0.497], ["Si", 0.8445, 0.9566, 0.2464], ["O", 0.3977, 0.4363, 0.3537], ["O", 0.7624, 0.2025, 0.5182], ["O", 0.374, 0.8438, 0.6013], ["O", 0.0702, 0.5102, 0.5648], ["Si", 0.3424, 0.1203, 0.5534], ["Si", 0.8306, 0.3627, 0.6668], ["O", 0.6725, 0.6052, 0.5442], ["H", 0.2685, 0.1154, 0.1752], ["H", 0.4937, 0.4573, 0.1768], ["H", 0.0981, 0.234, 0.2178], ["H", 0.4069, 0.8078, 0.235], ["H", 0.2635, 0.1393, 0.8551], ["H", 0.6578, 0.3473, 0.7869], ["H", 0.1794, 0.5962, 0.9098], ["H", 0.0679, 0.1377, 0.8708]]}, "definitions": "The barrier for holes is the channel's valence edge less the insulator's, and that for electrons is the insulator's conduction edge less the channel's. By our own rule, the glass's valence edge passes over one filled level for every 20 anions, which in oxides usually puts it 0.2 to 0.7 eV under the highest, and with nitrogen can put it further. Its conduction edge passes over up to as many empty levels that are spread over fewer than ten atoms.", "run_times": ["r²SCAN and HSE06 on the channel in our DFT code, 2 runs (3 to 12 atoms): 8 to 30 s each on 16 vCPUs (AMD EPYC, Intel Xeon).", "melt, quench and vibrations of the glass with PET-MAD, 6 runs (119 atoms): 2,478 to 2,575 s each on 4 vCPUs (AMD EPYC).", "r²SCAN relaxation of the glass in our DFT code, 6 runs (119 atoms): 84 to 289 s each on 16 vCPUs (AMD EPYC).", "levels of the glass in our DFT code, once with HSE06 and twice with dielectric-dependent PBE0, 6 runs (119 atoms): 257 to 471 s each on 16 vCPUs (AMD EPYC, Intel Xeon).", "melt and quench of the film with PET-MAD, 16 runs (147 atoms): 1,114 to 2,959 s each on 4 vCPUs (AMD EPYC, Intel Xeon).", "relaxation of the sheet on the film with PET-MAD and D3, 16 runs (183 atoms): 528 to 905 s each on 4 vCPUs (AMD EPYC).", "r²SCAN+rVV10 relaxation of the stack in our DFT code, 16 runs (183 atoms): 61 to 139 s each on 16 vCPUs (AMD EPYC)."]}